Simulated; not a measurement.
{"formula": "Sm3Cu3Sb4", "space_group": "I-43d", "property": "Mössbauer parameters", "of": {"nucleus": "121Sb"}, "method": {"name": "r²SCAN", "program": "our DFT code", "known_error": "In our tests its isomer shifts missed 16 measured ones by 0.5 mm/s on average, and its quadrupole couplings missed 83 measured ones of various elements, three of them Sb's, by 10% in the median."}, "notes": ["The parameters are for atoms at rest. Velocities are for the γ ray of 37.13 keV. The coupling is eQVzz, for the ground level's tabulated quadrupole moment Q of −543 mb (Stone, IAEA, INDC(NDS)-0833, 2021).", "The isomer shift is against InSb, from the density at the nucleus by a straight line that is fitted to the measured shifts of 16 sites. In our tests that line put InSb itself at +0.47 mm/s, and not at zero. How well it ranks similar crystals hasn't been tested. Any hyperfine field from the 4f moments of Sm is left out.", "Spin–orbit coupling is left out, which can move the gradients at and beside Sb. In our tests it moved some heavy elements' by next to nothing, and Bi's in Bi₂Se₃ by over half.", "The remaining notes are on the crystal's structure and ground state.", "Sm is calculated as trivalent, with its 4f electrons held in the core, so their moment and levels are left out. Its PAW file is pslibrary's, regenerated with an added f projector that was set by agreement with VASP.", "Sm's empty 4f level may really lie below the conduction band, and narrow the gap.", "With spin–orbit coupling a gap in r²SCAN is usually too narrow, so it needn't be nearer the real one than the gap without.", "The ground state's values with spin–orbit coupling are our DFT code's without it, plus the changes that VASP finds in r²SCAN, since our DFT code can't add it with our PAW files that hold 4f electrons in the core."], "caution": "The crystal's structure or ground state is in some doubt; see the notes after the results.", "structure": {"cell": {"a": 9.663}, "sites": [["Sm", "12a", 0.375, 0, 0.25], ["Cu", "12b", 0.875, 0, 0.25], ["Sb", "16c", 0.0786, 0.0786, 0.0786]], "relaxed_in": "r²SCAN", "starting_structure": "a calculated one from the Materials Project"}, "values": {"sites": {"Sb": {"isomer_shift_mm_per_s": 1.14, "quadrupole_coupling_mm_per_s": 7.59, "Vzz_1e21_V_per_m2": -17.3, "asymmetry": 0, "Vzz_axis": "along ⟨111⟩"}}}, "ground_state": {"method": "r²SCAN", "program": "our DFT code", "energy_above_hull_meV_per_atom": 0, "magnetic_order_without_4f_moments": "none"}, "notes_on_the_results": {"notes": ["By Löwdin's projections, Sb's valence shell holds 1.59 s and 3.87 p electrons, of which the p orbital along the axis of Vzz holds 1.37 electrons, and the two across it 1.25 each on average. These counts move charge from anions to cations, so they compare only between sites with like neighbours, and to about 0.03 electron. In our tests an imbalance of under 0.2 electron followed the gradient poorly. In a few test crystals an s electron was worth about −19 mm/s of shift, and a p electron +1.", "The remaining notes are on the crystal's structure and ground state.", "The ground state's band edges weren't searched for again with spin–orbit coupling, so its gap with that may be too wide.", "Without spin–orbit coupling, a narrow gap in r²SCAN of a compound of Sb, Te, Hg or Tl can be too wide as well as too narrow."]}, "run_times": {"this_property": ["Our DFT code, r²SCAN single point with electric field gradients (20 atoms, 5×5×5 k-mesh): 38 s on 4 vCPUs (AMD EPYC).", "Our DFT code, r²SCAN single point (20 atoms, 5×5×5 k-mesh): 60 s on 4 vCPUs (AMD EPYC).", "Together these used 6.5 vCPU-minutes."]}}